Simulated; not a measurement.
{"formula": "Bi7O4(PO4)4", "space_group": "P-1", "property": "electric field gradients and quadrupole couplings", "method": {"name": "r²SCAN", "program": "dft", "known_error": "In our tests on 74 crystals, none a known magnet or with a U, 83 quadrupole couplings lay typically 10% from the measured ones, but small ones can be far off, and in four salts with nearly degenerate d orbitals Fe's Mössbauer splittings were mostly 1.6 to 3 times too large."}, "notes": ["The gradients are for atoms at rest. Vzz is the tensor's principal value of largest size. A coupling is the size of eQVzz/h, for the isotope's tabulated quadrupole moment Q (Stone, IAEA, INDC(NDS)-0833, 2021, and for Bi arXiv:2503.19488). A site's number counts its element's sites in the structure's order. The gradients are calculated with harder PAW data than usual, which can change the gradients at elements other than Bi by about a tenth.", "Spin–orbit coupling is left out, which can move the gradients at and beside Bi. In our tests it moved some heavy elements' by next to nothing, and Bi's in Bi₂Se₃ by over half.", "The gradients are those of the magnetic state, whose order, uneven filling of the orbitals or slight distortion can give a site a gradient or an asymmetry that the structure's symmetry forbids. Where it makes a site's atoms differ, the largest is given. An NQR line leaves out the hyperfine field of that order, which would split it.", "The remaining notes are on the crystal's structure and ground state.", "The ground state's band edges weren't searched for again with spin–orbit coupling, so its gap with that may be too wide. The ground state's two gaps alone don't show whether spin–orbit coupling has inverted the bands.", "With spin–orbit coupling a gap in r²SCAN is usually too narrow, unless the bands are inverted, so it needn't be nearer the real one than the gap without.", "r²SCAN can choose the wrong magnetic order, or give one to a crystal that really has none."], "caution": "Some of these results are doubtful; see the notes after them.", "values": {"sites": {"Bi1": {"Vzz_1e21_V_per_m2": -17.3, "asymmetry": 0.74, "Vzz_axis": "at 57° to its shortest bond (to O)", "isotope": "209Bi", "quadrupole_coupling_size_MHz": 177, "highest_NQR_line_MHz": 28.1}, "Bi2": {"Vzz_1e21_V_per_m2": -91.6, "asymmetry": 0.22, "Vzz_axis": "at 87° to its shortest bond (to O)", "isotope": "209Bi", "quadrupole_coupling_size_MHz": 935, "highest_NQR_line_MHz": 155}, "Bi3": {"Vzz_1e21_V_per_m2": -47.6, "asymmetry": 0.35, "Vzz_axis": "at 19° to its shortest bond (to O)", "isotope": "209Bi", "quadrupole_coupling_size_MHz": 486, "highest_NQR_line_MHz": 80.2}, "Bi4": {"Vzz_1e21_V_per_m2": -44.0, "asymmetry": 0.42, "Vzz_axis": "at 16° to its shortest bond (to O)", "isotope": "209Bi", "quadrupole_coupling_size_MHz": 449, "highest_NQR_line_MHz": 73.7}, "P1": {"Vzz_1e21_V_per_m2": -0.92, "asymmetry": 0.8}, "P2": {"Vzz_1e21_V_per_m2": 1.67, "asymmetry": 0.98}, "O1": {"Vzz_1e21_V_per_m2": 8.24, "asymmetry": 0.62, "isotope": "17O", "quadrupole_coupling_size_MHz": 5.1, "highest_NQR_line_MHz": 1.44}, "O2": {"Vzz_1e21_V_per_m2": 8.37, "asymmetry": 0.52, "isotope": "17O", "quadrupole_coupling_size_MHz": 5.18, "highest_NQR_line_MHz": 1.48}, "O3": {"Vzz_1e21_V_per_m2": 7.71, "asymmetry": 0.35, "isotope": "17O", "quadrupole_coupling_size_MHz": 4.77, "highest_NQR_line_MHz": 1.4}, "O4": {"Vzz_1e21_V_per_m2": 8.97, "asymmetry": 0.57, "isotope": "17O", "quadrupole_coupling_size_MHz": 5.55, "highest_NQR_line_MHz": 1.58}, "O5": {"Vzz_1e21_V_per_m2": 8.44, "asymmetry": 0.38, "isotope": "17O", "quadrupole_coupling_size_MHz": 5.22, "highest_NQR_line_MHz": 1.52}, "O6": {"Vzz_1e21_V_per_m2": 1.56, "asymmetry": 0.8, "isotope": "17O", "quadrupole_coupling_size_MHz": 0.963, "highest_NQR_line_MHz": 0.263}, "O7": {"Vzz_1e21_V_per_m2": 7.74, "asymmetry": 0.32, "isotope": "17O", "quadrupole_coupling_size_MHz": 4.79, "highest_NQR_line_MHz": 1.41}, "O8": {"Vzz_1e21_V_per_m2": 8.06, "asymmetry": 0.25, "isotope": "17O", "quadrupole_coupling_size_MHz": 4.99, "highest_NQR_line_MHz": 1.48}, "O9": {"Vzz_1e21_V_per_m2": -3.68, "asymmetry": 0.15, "isotope": "17O", "quadrupole_coupling_size_MHz": 2.28, "highest_NQR_line_MHz": 0.68}, "O10": {"Vzz_1e21_V_per_m2": 9.24, "asymmetry": 0.21, "isotope": "17O", "quadrupole_coupling_size_MHz": 5.72, "highest_NQR_line_MHz": 1.7}}}, "structure": {"cell": {"a": 6.948, "b": 7.644, "c": 9.188, "alpha": 106.5, "beta": 95.97, "gamma": 110.35}, "sites": [["Bi", "1a", 0, 0, 0], ["Bi", "2i", 0.1708, 0.6944, 0.66], ["Bi", "2i", 0.3424, 0.1351, 0.5078], ["Bi", "2i", 0.4443, 0.8019, 0.087], ["P", "2i", 0.0525, 0.271, 0.7526], ["P", "2i", 0.3504, 0.3968, 0.2557], ["O", "2i", 0.0663, 0.8109, 0.4208], ["O", "2i", 0.0951, 0.817, 0.1486], ["O", "2i", 0.1369, 0.2504, 0.2711], ["O", "2i", 0.1373, 0.4995, 0.8144], ["O", "2i", 0.2318, 0.1952, 0.7559], ["O", "2i", 0.302, 0.9261, 0.9194], ["O", "2i", 0.3471, 0.321, 0.0809], ["O", "2i", 0.3599, 0.6089, 0.3104], ["O", "2i", 0.463, 0.986, 0.6422], ["O", "2i", 0.4677, 0.6168, 0.6438]], "relaxed_in": "r²SCAN", "starting_structure": "a guess, made by putting other elements into another crystal's structure, and relaxing or resizing it with learned potentials"}, "ground_state": {"method": "r²SCAN", "program": "dft", "energy_above_hull_meV_per_atom": 20, "magnetic_order": "antiferromagnetic"}, "notes_on_the_results": {"notes": ["By Löwdin's projections, Bi2's p orbital along the axis of Vzz holds 0.81 electrons, and the two across it 0.46 each on average; Bi3's p orbital along the axis of Vzz holds 0.60 electrons, and the two across it 0.48 each on average; Bi4's p orbital along the axis of Vzz holds 0.56 electrons, and the two across it 0.47 each on average. These counts move charge from anions to cations, so they compare only between sites with like neighbours, and to about 0.03 electron. In our tests such counts followed large changes of a gradient, but not always those of about 10%.", "Where the asymmetry is near 1, Vzz's sign and axis say little.", "The remaining notes are on the crystal's structure and ground state.", "Each spin is spread over several atoms or lies between them. The spin density's absolute value adds up to 1.08 μB per formula unit, and the moments within atomic spheres, without their signs, to 0.38. The state that counts as parallel spins has a net moment of 1.00 μB per formula unit.", "Where a spin is spread over several atoms, as here, the gap in r²SCAN was typically about half of HSE06's in our tests.", "Another opposed order of its spins, which wasn't relaxed, may lie as low, and would have somewhat different moments and bands."]}, "run_times": {"this_property": ["r²SCAN single point with electric field gradients (62 atoms, 50 k-points, spin-polarised, 800 eV cutoff): 15 min on 16 vCPUs (Intel Xeon).", "r²SCAN single point (62 atoms, 50 k-points, spin-polarised): 7.2 min on 16 vCPUs (Intel Xeon).", "Together these used 5.9 vCPU-hours."]}}